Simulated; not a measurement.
{"formula": "Nb6MnRh", "space_group": "Pm-3", "property": "Bader charges", "method": {"name": "r²SCAN, with Bader's analysis of the density", "program": "our DFT code", "known_error": "In our tests on over 100 crystals, our DFT code's and VASP's mean charges of an element differed by 0.01 e in the median, and by about 0.3 e at most, in perchlorates, where our DFT code's match a calculation with all the electrons."}, "notes": ["A Bader charge is not an oxidation state: in a salt it's usually smaller, and in an alloy it also counts how the atoms share the space.", "Our own script averages the atoms' charges, and gives any maximum of the density on a bond between two like atoms of a non-metal or metalloid to those atoms.", "Electrons between the atoms, as in an electride, count as an atom's unless the density has a maximum there.", "The remaining notes are on the crystal's structure and ground state.", "r²SCAN can give a metal moments that are too large, or that the real one lacks, and can choose the wrong order."], "values": {"mean_charges_e": {"Nb": 0.4, "Mn": -0.58, "Rh": -1.81}, "mean_basin_volumes_Å3": {"Nb": 16.5, "Mn": 16.1, "Rh": 21.4}}, "structure": {"cell": {"a": 5.153}, "sites": [["Nb", "6f", 0.2506, 0, 0.5], ["Mn", "1a", 0, 0, 0], ["Rh", "1b", 0.5, 0.5, 0.5]], "relaxed_in": "r²SCAN", "starting_structure": "a calculated one, made by putting other elements into a structure from the Materials Project or the Crystallography Open Database and relaxing it with the learned potential PET-OMat"}, "ground_state": {"method": "r²SCAN", "program": "our DFT code", "energy_above_hull_meV_per_atom": 4, "magnetic_order": "antiferromagnetic"}, "run_times": {"this_property": ["Our DFT code, r²SCAN single point with Bader charges (16 atoms, 7×7×7 k-mesh, spin-polarised): 20 s on 16 vCPUs (AMD EPYC)."]}}